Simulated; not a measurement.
{"formula": "NiPaIrO6", "space_group": "P4_2nm", "property": "effective masses", "method": {"name": "r²SCAN+U without spin–orbit coupling or phonons, as the bare bands' conductivity masses, averaged over each edge's carriers at 300 K", "program": "The DFT code and BoltzTraP2 26.3.1"}, "notes": ["A carrier's mass is the harmonic mean over directions.", "The distance to the next band is the least at one k-point, among the states within 0.1 eV of the edge.", "The moments are held in their order, which a real crystal may have lost at 300 K. Another order, even of nearly the same energy, can halve or double a heavy mass.", "Values are capped at 50 mₑ. A heavier mass is only rough, and the interpolation's noise can make it far too light.", "These masses can depend strongly on the U, and with the same U two codes differed by a quarter in one of our tests. Real carriers in such a crystal may hop as small polarons, which are left out.", "In reality an actinide's 5f bands are much changed by spin–orbit coupling and by correlation, which are left out, so the figures for any edge that is made of them are only a rough guide.", "The remaining notes are on the crystal's structure and ground state.", "Few compounds of Pa have been made, so a missing competing phase is likelier than usual.", "With spin–orbit coupling a gap in r²SCAN+U is usually too narrow, so it needn't be nearer the real one than the gap without.", "The magnetic orders were compared without spin–orbit coupling, which is strong on Ir, and can change which is lowest.", "r²SCAN+U can choose the wrong magnetic order, or give one to a crystal that really has none."], "caution": "Some of these results are doubtful; see the notes after them.", "values": {"electron_mass_mₑ": 6.2, "electron_masses_by_direction_mₑ": {"in the ab plane": 4.2, "along c": "over 50"}, "electron_density_of_states_mass_mₑ": 15, "effective_density_of_conduction_states_at_300_K_per_cm3": 1.5e+21, "distance_to_the_next_conduction_band_of_its_spin_eV": 0.0, "hole_mass_mₑ": 3.9, "hole_masses_by_direction_mₑ": {"in the ab plane": 4.1, "along c": 3.5}, "hole_density_of_states_mass_mₑ": 10, "effective_density_of_valence_states_at_300_K_per_cm3": 8.3e+20, "distance_to_the_next_valence_band_of_its_spin_eV": 0.0}, "structure": {"cell": {"a": 4.785, "c": 9.561}, "sites": [["Ni", "2a", 0, 0, 0], ["Pa", "2a", 0, 0, 0.3338], ["Ir", "2a", 0, 0, 0.6635], ["O", "4c", 0.1825, 0.1825, 0.8262], ["O", "4c", 0.2, 0.2, 0.5093], ["O", "4c", 0.2167, 0.2167, 0.1614]], "relaxed_in": "r²SCAN+U (U = 2.4 eV on Ni)", "starting_structure": "a calculated one from the Alexandria database"}, "ground_state": {"method": "r²SCAN+U", "program": "dft", "energy_above_hull_meV_per_atom": 97, "magnetic_order": "antiferromagnetic"}, "notes_on_the_results": {"notes": ["Electrons: 4.16 mₑ in the ab plane and over 720 along c, with a harmonic mean of 6.23. Their density-of-states mass, with all bands and valleys, is 15.1 mₑ. At the edge's own wavevector, the next band of its spin lies 0.15 eV higher. Among the states within 0.1 eV of the edge, that vertical distance falls to zero.", "HSE06 puts a band edge in another valley, so the masses may differ from these.", "The gap of these bands, 0.57 eV, is well under HSE06's, 1.67, but HSE06 can overstate the gaps of such compounds, so either may be the nearer.", "The real crystal may be a metal, without these band edges.", "The magnetic cell is twice as large as the crystal's primitive cell. That folds the bands, so the next band can be the same one, brought from another wavevector.", "The remaining notes are on the crystal's structure and ground state.", "The ground state's band edges weren't searched for again with spin–orbit coupling, so its gap with that may be too wide.", "The crystal has moments on Ir, which has no U, and in our tests on such compounds the gap in r²SCAN+U was typically a third of HSE06's."], "on_the_method": {"known_error": "We have no test on magnets or on bands as narrow as its electrons' and holes', whose masses depend strongly on the functional and the U, and whose real carriers often hop as small polarons."}}, "run_times": {"this_property": ["r²SCAN+U single point with band energies, 9 runs (36 atoms, 100 k-points, spin-polarised): from 31 s (bands at 1 k-point) to 4.9 min (bands at 20 k-points) on 16 vCPUs, summing to 34 min.", "BoltzTraP2, band interpolation and Boltzmann transport (36 atoms, 20 bands, 408 irreducible k-points): 16 s on 4 vCPUs (AMD EPYC).", "Together these used 9.2 vCPU-hours."]}}